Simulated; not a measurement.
{"formula": "AgRhO2", "space_group": "R-3m", "property": "Seebeck coefficient against doping and temperature", "of": {"carriers": "holes"}, "method": {"name": "Boltzmann equation at a constant relaxation time, on r²SCAN's bands with spin–orbit coupling", "program": "The DFT code and BoltzTraP2 26.3.1", "known_error": "In our tests on 18 doped crystals with gaps under 1 eV in r²SCAN, it missed 76 measured coefficients by 24 μV/K in the median, and nine in ten by under 100."}, "notes": ["BoltzTraP2 interpolated the bands from 473 k-points that symmetry leaves distinct, and misses further points near the edges by about 1 meV.", "Each mass is that of one parabolic band with as many holes and the same conductivity or Seebeck coefficient. Those are of the holes alone, and count the undoped crystal's own among them.", "The values without an axis are for grains of all orientations side by side.", "While one sign of carrier conducts, the coefficient depends on how the relaxation time changes with energy, and not on its length. The second set of values has scattering in proportion to the density of states, which in doped crystals missed measurements by more, nearly always falling short, and sometimes had the wrong sign.", "Doping only moves the Fermi level in the static crystal's bands, which is crude at 10²¹ per cm³. Phonon drag and polarons are left out, and whether the crystal can be so doped or so heated isn't calculated.", "The remaining notes are on the crystal's structure and ground state.", "r²SCAN puts Cu's and Ag's filled d levels too high, so such a compound's gap is typically 0.8 to 1.5 eV too narrow, and can close."], "caution": "Some of these results are doubtful; see the notes after them.", "structure": {"cell": {"a": 3.075, "c": 18.684}, "sites": [["Ag", "3a", 0, 0, 0], ["Rh", "3b", 0, 0, 0.5], ["O", "6c", 0, 0, 0.1126]], "relaxed_in": "r²SCAN", "starting_structure": "a calculated one from the Materials Project"}, "values": {"net_doping_per_cm3": [1e+18, 1e+19, 1e+20, 1e+21], "seebeck_coefficient_microvolt_per_K": {"300 K": [753, 555, 358, 169], "600 K": [716, 628, 431, 235], "900 K": [-306, 220, 459, 270]}, "seebeck_coefficient_with_scattering_by_density_of_states_microvolt_per_K": {"300 K": [718, 520, 323, 140], "600 K": [178, 587, 398, 204], "900 K": [-507, -368, 380, 237]}, "seebeck_coefficient_by_axis_microvolt_per_K": {"a": {"300 K": [740, 542, 344, 155], "600 K": [712, 616, 419, 224], "900 K": [-304, 220, 451, 262]}, "c": {"300 K": [795, 596, 399, 205], "600 K": [725, 653, 456, 255], "900 K": [-310, 220, 475, 284]}}, "conductivity_over_relaxation_time_1e18_per_ohm_m_s": {"300 K": [0.013, 0.13, 1.3, 13], "600 K": [0.013, 0.12, 1.2, 12], "900 K": [0.21, 0.18, 1.1, 11]}, "conductivity_over_relaxation_time_by_axis_1e18_per_ohm_m_s": {"a": {"300 K": [0.015, 0.15, 1.5, 14], "600 K": [0.014, 0.13, 1.3, 12], "900 K": [0.2, 0.18, 1.1, 11]}, "c": {"300 K": [0.0092, 0.092, 0.94, 11], "600 K": [0.013, 0.12, 1.2, 12], "900 K": [0.22, 0.2, 1.2, 12]}}, "undoped_seebeck_coefficient_microvolt_per_K": {"600 K": -492, "900 K": -354}, "undoped_seebeck_coefficient_with_scattering_by_density_of_states_microvolt_per_K": {"600 K": -735, "900 K": -506}, "undoped_seebeck_coefficient_by_axis_microvolt_per_K": {"a": {"600 K": -474, "900 K": -353}, "c": {"600 K": -524, "900 K": -357}}, "undoped_conductivity_over_relaxation_time_1e18_per_ohm_m_s": {"600 K": 0.0081, "900 K": 0.23}, "undoped_conductivity_over_relaxation_time_by_axis_1e18_per_ohm_m_s": {"a": {"600 K": 0.0078, "900 K": 0.22}, "c": {"600 K": 0.0086, "900 K": 0.24}}, "undoped_carriers_of_each_sign_per_cm3": {"600 K": 1.2e+17, "900 K": 3.6e+18}, "fermi_level_below_the_valence_band_top_eV": {"300 K": [-0.17, -0.11, -0.05, 0.03], "600 K": [-0.38, -0.26, -0.14, -0.01], "900 K": [-0.51, -0.43, -0.26, -0.07]}, "conductivity_mass_in_electron_masses": {"300 K": [2.2, 2.2, 2.2, 2.2], "600 K": [2.3, 2.3, 2.3, 2.3], "900 K": [2.5, 2.5, 2.5, 2.6]}, "seebeck_mass_in_electron_masses": {"300 K": [7.5, 7.5, 7.5, 7.3], "600 K": [6.6, 6.6, 6.6, 6.4], "900 K": [5.9, 5.9, 5.9, 5.7]}, "highest_power_factor_over_relaxation_time_1e10_W_per_m_K2_s": {"300 K": 37, "600 K": 67, "900 K": 80}, "doping_at_that_power_factor_per_cm3": {"300 K": 1e+21, "600 K": 1e+21, "900 K": 1e+21}, "seebeck_coefficient_at_that_power_factor_microvolt_per_K": {"300 K": 169, "600 K": 235, "900 K": 270}, "gap_of_these_bands_eV": 0.86}, "ground_state": {"method": "r²SCAN", "program": "dft", "energy_above_hull_meV_per_atom": 0, "magnetic_order": "none"}, "notes_on_the_results": {"notes": ["The undoped crystal's own electrons and holes change the coefficient by 10 μV/K or more up to 10¹⁸ per cm³ at 600 K and up to 10¹⁹ at 900 K, and the second set's often at heavier doping and lower temperature too. Those values, of which some even have their sign reversed, hang on the gap, and on giving electrons and holes the same relaxation time. r²SCAN usually makes a gap too narrow. HSE06 gives these bands a gap of 2.12 eV.", "The bands have a gap of 0.86 eV, against a gap of 0.86 eV without spin–orbit coupling.", "Within 0.3 eV of their top, the valence bands have maxima at a point near k = (0.27, 0.36, 1.03) (2 valleys) and at the zone-boundary point k = (0, 0, 1.5) (one valley, 0.05 eV lower). Here k is in the reciprocal axes of the conventional cell. Valleys with a barrier of under 15 meV between them count as one.", "The undoped values hang on the gap, and the coefficient above all on the assumption that electrons and holes have the same relaxation time. At 300 K the gap is too wide for the sums to give them.", "The highest power factor is sought among the dopings of 10¹⁷ to 10²¹ per cm³ that give the coefficient the carriers' own sign, and leave the Fermi level within 0.5 eV of the gap. At 300, 600 and 900 K it is still rising at one of those limits."]}, "run_times": {"this_property": ["r²SCAN+SOC single point with band energies (4 atoms, 432 k-points, bands at 88 k-points): 13 s on 4 vCPUs (AMD EPYC).", "r²SCAN+SOC single point with band energies, 2 runs (4 atoms, 432 k-points): 8 s (bands at 139 k-points) and 9 s (bands at 286 k-points) on 16 vCPUs (AMD EPYC).", "BoltzTraP2, band interpolation and Boltzmann transport (4 atoms, 4 bands, 473 irreducible k-points): 9 s on 4 vCPUs (AMD EPYC).", "BoltzTraP2, band interpolation and search for valleys (4 atoms, 4 bands, 473 irreducible k-points): 7 s on 4 vCPUs (AMD EPYC).", "Together these used 6.5 vCPU-minutes."]}}